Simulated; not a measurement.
{"formula": "Ce4Rh12Si", "space_group": "Im-3m", "property": "orbital make-up of the electronic states", "method": {"name": "r²SCAN, with Löwdin's projections of the states", "program": "our DFT code", "known_error": "In our tests on 61 crystals, our DFT code and VASP agreed within 0.05 eV on a centre and 1 point on a share nine times in ten, but another choice of orbitals often changes a share by 10 to 60% of itself, and typically moves a centre by 0.1 eV, or by 0.3 for an early metal's d and 0.7 for a metal's p."}, "notes": ["Our DFT code projects the states on free atoms' orbitals, made orthogonal by Löwdin's method, and our own script averages over energy, so counts and shares are approximate.", "A shell's centre is the mean energy of the middle 80% of its filled states, over all its element's atoms, and its marks are the means around their 10% and 90% points. Its count includes its share of the bonds, so a formally empty shell has one too.", "Energies are from the Fermi level, and states are counted down to −12 eV, or −17 for Ce 5d and Si 3p. A shell may have gaps between its marks, so its centre is a mean and needn't be a level. Weight in a distant band can pull a mark far out, and the centre too.", "Densities of states are of both spins, and are converged to about 5%, except beside narrow peaks and in dips. Those at the Fermi level are averaged over about 0.1 eV, so beside a steep edge they take in its tail.", "The rest of the states lies in shells that aren't named, such as most elements' outer s, or in no orbital, as between the atoms. Most metals' empty p shells aren't projected on, so their neighbours' counts and shares take in part of that weight.", "The d shell of Ce is wide enough to take in part of the neighbours' states, so its weight in the filled states and at the Fermi level can be too high.", "These states are calculated without spin–orbit coupling, which would split Ce 4f.", "The remaining notes are on the crystal's structure and ground state.", "r²SCAN leaves the 4f electron of trivalent Ce at the Fermi level, which can make an insulator a metal. A partly filled 4f shell has several states in r²SCAN, and a calculation can end in one that is up to 0.1 eV per atom above the lowest."], "values": {"filled_shells": {"Ce 5d": {"electrons_per_atom": 2.5, "centre_eV": -2.88, "lower_mark_eV": -4.7, "upper_mark_eV": -0.7}, "Ce 4f": {"electrons_per_atom": 1.0, "centre_eV": -1.5, "lower_mark_eV": -3.3, "upper_mark_eV": -0.3}, "Rh 4d": {"electrons_per_atom": 8.2, "centre_eV": -2.49, "lower_mark_eV": -4.3, "upper_mark_eV": -0.8}, "Si 3p": {"electrons_per_atom": 2.6, "centre_eV": -4.31, "lower_mark_eV": -5.5, "upper_mark_eV": -1.3}}, "states_at_the_fermi_level_per_eV_per_atom": 0.94, "mean_states_per_eV_per_atom_in_ranges_from_the_fermi_level": {"−1.5 to 0 eV": 1.16, "−0.3 to 0 eV": 1.02, "0 to 0.3 eV": 0.88, "0 to 1.5 eV": 2.47}, "shares_at_the_fermi_level_percent": {"Rh 4d": 70, "Ce 4f": 12, "Ce 5d": 9, "Si 3p": 1, "the rest": 8}, "states_at_the_fermi_level_per_eV_per_atom_of_its_element": {"Ce 5d": 0.36, "Ce 4f": 0.47, "Rh 4d": 0.94, "Si 3p": 0.15}}, "structure": {"cell": {"a": 8.244}, "sites": [["Ce", "8c", 0.25, 0.25, 0.25], ["Rh", "12d", 0.25, 0, 0.5], ["Rh", "12e", 0.2789, 0, 0], ["Si", "2a", 0, 0, 0]], "relaxed_in": "r²SCAN", "starting_structure": "a calculated one from the Materials Project"}, "ground_state": {"method": "r²SCAN", "program": "our DFT code", "energy_above_hull_meV_per_atom": 0, "magnetic_order": "none"}, "notes_on_the_results": {"notes": ["Within 1.5 eV of the Fermi level the density of states, per eV and atom and averaged over about 0.1 eV, is highest (8.96) at +0.95 eV. It stays above half of that from +0.73 to +1.08 eV. Within 1.5 eV of the Fermi level it is lowest (0.19) at the upper end of that range."]}, "run_times": {"this_property": ["Our DFT code, r²SCAN single point with density of states (17 atoms, 6×6×6 k-mesh, 11×11×11 k-mesh for the density of states): 27 s on 16 vCPUs (AMD EPYC)."]}}